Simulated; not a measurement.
{"material": "amorphous Si₄₂N₃₉H₁₉ at 2.081 g/cm³", "family": "covalent amorphous films", "design": {"base": "Si", "second": "N", "second_percent": 39, "third": "H", "third_percent": 19, "fourth": null, "fourth_percent": 0, "packing": 77}, "nominal_atomic_percent": {"H": 19.0, "N": 39.0, "Si": 42.0}, "method": "One cell of this glass, which learned potentials quenched from the melt and DFT then relaxed. One cell's values scatter about the glass's. Springs hindered gas molecules from forming while it was hot, and where there is Si they also hinder any O from bonding to C or H. The density is an input. So fast a quench leaves far more dangling bonds than a real film has, and the composition may really crystallise or unmix. VASP then calculated the cells in r²SCAN+rVV10 at one k-point, without spin. A cell counts as relaxed if no force is over 0.15 eV/Å. A learned potential proposes how the ions follow a strain or a field, and directions in which it slides are pinned. That can leave one cell's modulus a fifth too high. The moduli are Voigt's averages, an upper bound. Neighbours are counted within 0.4 Å of the sum of their covalent radii but not across four-membered rings, and their means are over the atoms other than hydrogen. The mean bond length averages each kind of bond's median, and leaves out bonds to hydrogen. The formation energy is from the elements' crystals and molecules, whose runs had their own cutoff and k-meshes, with no correction. The electrons' responses are plain r²SCAN's. The spectrum is of independent electrons on a finer mesh, with the empty bands raised by HSE06's shift. The index is at 633 nm, from ε∞ in a finite field, with that spectrum's dispersion. A defect's absorption can pull a cell's index below √ε∞.", "check_against_measurements": {"summary": "Against measurements on deposited films, at their measured densities, this method's mean error, and its root-mean-square error in a change, were: Young's modulus 15% high and 31% (9 cases, and 4 with no value); index 31% high and 76% (10 cases, and 7 with no value); dielectric constant κ 4% low and 23% (13 cases, and 1 with no value). Over amorphous materials of all sorts, they were 1% high and 2% for 50 bond lengths, and 1% high and 13% for 53 coordination numbers. The index did no better than predicting no change. No formation energy or thermal conductivity was compared.", "properties": {"Young's modulus": {"bar": "missed, with an error in a change of 31%, against a bar of 22% and 143% for predicting no change", "least_change_taken_as_resolved": "37%"}, "dielectric constant κ": {"bar": "missed, with an error in a change of 23%, against a bar of 15% and 40% for predicting no change", "least_change_taken_as_resolved": "27%"}, "mean bond length": {"bar": "missed, with an error in a change of 2.7% among films, against a bar of 2% and 22% for predicting no change", "least_change_taken_as_resolved": "4%"}, "mean coordination number": {"bar": "missed, with an error in a change of 13% (15% among films), against a bar of 10% and 69% for predicting no change", "least_change_taken_as_resolved": "17%"}}, "failed": {"refractive index": "an error in a change of 76%, against a bar of 3.5% and 18% for predicting no change"}}, "atoms_in_the_cell": {"H": 22, "N": 44, "Si": 48}, "density_g_per_cm3": 2.081, "youngs_modulus_gpa": 103.79, "mean_coordination": 3.522, "mean_bond_length_angstrom": 1.825, "formation_energy_ev_per_atom": -0.665, "pressure_gpa": -2.285, "static_dielectric_constant": 6.511, "refractive_index": 2.1, "bulk_modulus_gpa": 60.93, "shear_modulus_gpa": 42.673, "electronic_dielectric_constant": 3.984, "hse06_gap_between_levels_at_gamma_ev": 1.606, "failures": [], "structure_from_the_learned_potential": {"cubic_cell_side_angstrom": 11.66, "positions_angstrom": {"H": [[3.415, 9.067, 8.064], [2.049, 8.334, 3.295], [6.413, 5.674, 8.096], [8.462, 8.505, 9.292], [10.349, 5.32, 8.812], [10.586, 8.383, 3.869], [11.659, 5.472, 4.513], [0.83, 10.222, 10.257], [4.405, 4.696, 5.228], [2.981, 11.256, 8.233], [3.32, 10.581, 5.793], [3.912, 6.902, 8.918], [0.957, 11.089, 7.078], [4.971, 7.664, 6.887], [6.387, 9.775, 5.453], [4.212, 4.941, 7.491], [7.933, 8.164, 4.534], [8.24, 5.09, 6.004], [4.582, 8.903, 4.088], [7.502, 8.127, 7.106], [7.146, 6.583, 10.5], [2.631, 6.301, 4.639]], "N": [[5.037, 3.916, 0.751], [5.64, 2.331, 2.602], [0.202, 9.467, 1.802], [8.022, 11.369, 0.889], [6.455, 11.088, 10.382], [0.599, 3.651, 9.641], [7.867, 3.662, 1.479], [0.144, 0.94, 9.412], [9.676, 4.038, 10.953], [11.413, 0.316, 4.894], [2.594, 2.189, 7.968], [7.612, 1.071, 6.178], [9.963, 2.786, 8.338], [10.176, 4.079, 1.809], [6.645, 1.539, 8.666], [10.05, 0.159, 7.357], [8.999, 0.526, 9.971], [0.857, 2.964, 0.891], [5.227, 3.825, 9.604], [0.309, 2.951, 3.779], [4.986, 0.16, 0.913], [2.38, 1.305, 5.068], [3.373, 4.544, 2.91], [6.617, 1.959, 11.406], [3.234, 1.911, 2.03], [5.857, 8.717, 9.1], [0.956, 0.607, 2.447], [2.786, 4.511, 11.452], [6.274, 3.465, 6.708], [1.932, 4.043, 5.659], [6.766, 8.894, 0.168], [0.234, 5.573, 0.026], [4.268, 1.071, 9.89], [7.661, 10.606, 7.944], [2.1, 0.433, 11.572], [4.699, 0.924, 6.72], [10.091, 10.896, 2.782], [4.472, 11.485, 3.699], [10.977, 0.0, 0.245], [6.741, 9.839, 2.904], [8.818, 10.541, 5.149], [4.05, 9.913, 11.067], [0.389, 2.052, 6.945], [9.008, 8.568, 1.781]], "Si": [[7.412, 8.922, 8.337], [4.593, 6.795, 0.458], [7.682, 9.69, 1.424], [8.733, 6.813, 1.482], [1.562, 8.416, 1.879], [0.243, 4.146, 5.118], [9.798, 0.025, 4.251], [4.953, 9.854, 3.003], [11.491, 11.153, 1.812], [9.337, 0.571, 0.049], [10.499, 4.0, 9.439], [7.452, 3.98, 5.384], [3.788, 0.224, 5.287], [5.666, 2.173, 9.939], [0.178, 3.816, 2.279], [8.559, 4.683, 2.774], [3.008, 5.454, 1.416], [7.479, 9.57, 4.483], [9.242, 2.99, 0.648], [0.909, 1.278, 4.016], [3.744, 8.964, 0.913], [3.703, 0.879, 8.234], [6.264, 1.744, 6.989], [7.456, 0.101, 9.213], [3.093, 4.899, 4.613], [5.535, 4.493, 7.951], [10.235, 5.314, 0.381], [0.996, 2.263, 8.686], [2.051, 2.457, 6.327], [10.364, 9.165, 2.64], [0.618, 11.595, 10.739], [6.84, 7.123, 0.198], [4.619, 0.938, 2.401], [6.392, 2.975, 1.142], [11.58, 0.334, 6.587], [10.137, 1.089, 8.835], [4.491, 8.07, 8.225], [0.86, 6.134, 1.648], [8.725, 2.03, 5.198], [8.499, 11.332, 6.653], [1.164, 4.138, 11.217], [6.552, 0.3, 0.186], [5.724, 9.568, 10.584], [4.222, 3.293, 2.162], [1.794, 1.538, 1.243], [3.794, 11.651, 11.215], [4.433, 4.69, 10.96], [10.435, 2.974, 6.603]]}}, "structure_relaxed_by_dft": {"cubic_cell_side_angstrom": 11.66, "positions_angstrom": {"H": [[3.52, 9.226, 7.95], [2.082, 8.236, 3.27], [6.36, 5.68, 8.182], [8.486, 8.526, 9.29], [10.389, 5.353, 8.762], [10.605, 8.419, 3.932], [11.639, 5.498, 4.551], [0.845, 10.206, 10.224], [4.407, 4.697, 5.26], [2.94, 11.242, 8.279], [3.286, 10.542, 5.778], [3.788, 7.087, 8.994], [0.931, 11.058, 7.039], [4.966, 7.599, 6.929], [6.371, 9.776, 5.454], [4.124, 5.006, 7.616], [7.969, 8.184, 4.539], [8.32, 4.82, 6.015], [4.585, 8.871, 4.065], [7.514, 8.135, 7.089], [7.159, 6.534, 10.58], [2.625, 6.305, 4.627]], "N": [[5.09, 3.949, 0.792], [5.646, 2.297, 2.596], [0.22, 9.484, 1.843], [8.044, 11.369, 0.882], [6.473, 11.075, 10.393], [0.596, 3.654, 9.625], [7.924, 3.623, 1.511], [0.137, 0.949, 9.399], [9.674, 4.04, 10.899], [11.386, 0.362, 4.865], [2.591, 2.172, 7.958], [7.589, 1.124, 6.181], [9.976, 2.801, 8.285], [10.228, 4.029, 1.725], [6.632, 1.532, 8.684], [10.037, 0.181, 7.334], [9.002, 0.538, 9.951], [0.892, 2.954, 0.854], [5.195, 3.819, 9.66], [0.331, 2.97, 3.753], [4.981, 0.126, 0.911], [2.38, 1.294, 5.059], [3.374, 4.536, 2.919], [6.616, 1.952, 11.43], [3.253, 1.911, 2.006], [5.885, 8.711, 9.103], [0.957, 0.624, 2.425], [2.792, 4.552, 11.491], [6.126, 3.467, 6.783], [1.921, 4.035, 5.644], [6.805, 8.873, 0.177], [0.236, 5.561, 0.016], [4.273, 1.058, 9.897], [7.654, 10.621, 7.927], [2.105, 0.412, 11.557], [4.682, 0.874, 6.734], [10.094, 10.922, 2.785], [4.465, 11.459, 3.689], [10.985, 11.659, 0.228], [6.752, 9.838, 2.899], [8.794, 10.596, 5.128], [4.075, 9.885, 11.054], [0.385, 2.052, 6.919], [9.04, 8.565, 1.812]], "Si": [[7.433, 8.934, 8.328], [4.653, 6.771, 0.509], [7.72, 9.682, 1.432], [8.768, 6.771, 1.617], [1.555, 8.403, 1.874], [0.231, 4.15, 5.11], [9.746, 0.115, 4.224], [4.967, 9.841, 3.005], [11.489, 11.163, 1.808], [9.345, 0.584, 0.024], [10.495, 4.022, 9.389], [7.199, 4.102, 5.23], [3.776, 0.188, 5.296], [5.667, 2.173, 9.959], [0.2, 3.799, 2.233], [8.72, 4.49, 2.917], [2.999, 5.477, 1.446], [7.484, 9.582, 4.492], [9.258, 2.986, 0.592], [0.909, 1.293, 3.999], [3.755, 8.936, 0.885], [3.691, 0.855, 8.239], [6.235, 1.777, 7.007], [7.447, 0.105, 9.207], [3.1, 4.904, 4.628], [5.468, 4.503, 7.999], [10.219, 5.318, 0.351], [0.99, 2.268, 8.663], [2.057, 2.453, 6.315], [10.372, 9.185, 2.692], [0.62, 11.582, 10.712], [6.907, 7.101, 0.279], [4.619, 0.92, 2.395], [6.431, 2.974, 1.176], [11.564, 0.33, 6.553], [10.133, 1.105, 8.802], [4.487, 8.141, 8.223], [0.834, 6.134, 1.622], [8.597, 2.157, 5.114], [8.473, 11.385, 6.634], [1.174, 4.146, 11.199], [6.556, 0.288, 0.197], [5.765, 9.546, 10.597], [4.249, 3.294, 2.176], [1.813, 1.535, 1.222], [3.803, 11.628, 11.201], [4.449, 4.683, 11.011], [10.393, 2.944, 6.532]]}}, "run_times": ["melt and quenches on learned NEPs in LAMMPS, and an anneal on PET-MAD-S 1.6, 6 runs (114 to 117 atoms): 3,405 to 7,269 s each on 4 vCPUs (AMD EPYC, Intel Xeon).", "r²SCAN+rVV10 relaxation in VASP, 6 runs (114 to 117 atoms): 596 to 3,532 s each on 16 vCPUs (AMD EPYC, Intel Xeon).", "r²SCAN response to a field in VASP, 4 runs (114 to 117 atoms): 927 to 1,803 s each on 16 vCPUs (AMD EPYC, Intel Xeon).", "r²SCAN response to a field in VASP (again, by damped steps, as the Born charges had missed their sum rule), 4 runs (114 to 117 atoms): 2,874 to 10,076 s each on 16 vCPUs (AMD EPYC).", "r²SCAN+rVV10 force constants in VASP, 4 runs (114 to 117 atoms): 700 to 1,203 s each on 16 vCPUs (AMD EPYC, Intel Xeon).", "r²SCAN+rVV10 elastic constants in VASP, 6 runs (114 to 117 atoms): 1,250 to 2,922 s each on 16 vCPUs (AMD EPYC, Intel Xeon).", "HSE06 levels in VASP, 4 runs (114 to 117 atoms): 100 to 144 s each on 16 vCPUs (AMD EPYC, Intel Xeon).", "r²SCAN optical spectrum in VASP, 4 runs (114 to 117 atoms): 368 to 759 s each on 16 vCPUs (AMD EPYC, Intel Xeon)."]}